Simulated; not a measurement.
{"title": "First ligand exchange, on hydroxylated β-Ga₂O₃(010), with 5.8 terminal OH and 5.8 bridging OH per nm²: SiH₂(NEt₂)₂ binds at O–H and loses NEt₂ as HNEt₂", "sort": "first ligand exchange", "process": "Steps of this sort occur in a precursor's half-cycle of atomic layer deposition. These molecules and this surface are one of many combinations that were calculated for comparison, and need not be a working process.", "equation": "O–H* + SiH₂(NEt₂)₂ → O–SiH₂(NEt₂)* + HNEt₂", "notation": "A star marks what is bound to the surface. NEt₂ is diethylamido.", "surface": "hydroxylated β-Ga₂O₃(010), with 5.8 terminal OH and 5.8 bridging OH per nm²", "molecules": ["SiH₂(NEt₂)₂, bis(diethylamino)silane (BDEAS)", "HNEt₂, diethylamine"], "series": [{"series": "on several surfaces: SiH₂(NEt₂)₂ binds at X–H and loses NEt₂ as HNEt₂", "what_changes": "the surface", "here": "hydroxylated β-Ga₂O₃(010), with 5.8 terminal OH and 5.8 bridging OH per nm²"}, {"series": "on hydroxylated β-Ga₂O₃(010), with 5.8 terminal OH and 5.8 bridging OH per nm²: SiH₂L₂ binds at O–H and loses L as HL", "what_changes": "the ligand L", "here": "NEt₂"}], "method": {"slab": "The slab was cut from the bulk crystal, with 6 planes, of which the lowest 2 are held. Water was split on it, at places that were sought with the learned potential PET-MAD and ranked in r²SCAN+rVV10. Its back has the same ending, which is held too. The cell has r²SCAN+rVV10's own lattice constants. For this record DFT relaxed all but the 64 held atoms of the slab's 168 (Ga₄₈H₃₂O₈₈), in a periodic cell of 11.59 by 12.21 Å at 104° (1.37 nm²) that is 30 Å high. Any DFT that went into making the slab beforehand, as for its lattice constants, was done in our DFT code, another plane-wave PAW code.", "dft": "Plane-wave PAW DFT in VASP 6.6.1, with a cutoff of 500 eV, the Γ point alone, Gaussian smearing of 0.01 eV and a dipole correction. Each gas is one molecule in a box, at the same cutoff. The PAW datasets are VASP's C_GW_new, Ga_d, H_GW, N_GW_new, O_GW_new and Si, whose projectors are applied in real space on slabs. Structures were converged on r²SCAN+rVV10's own forces, to 0.03 eV/Å unless a doubt says otherwise, by our optimiser, in which a learned potential only chooses the next point. Each energy is then a single point from a fresh start, with its total moment held at a whole number. Where a closed shell on a slab had orbitals that polarise easily, or a narrow gap, a start with opposed moments was tried too, and a triplet if that won, if the gap was narrow or, in r²SCAN+rVV10, if one atom had filled and empty levels close together. A molecule with a small gap was tried at other total moments. Other methods began from r²SCAN+rVV10's moments, and on a slab kept an open shell's total. The lowest state is given, and that search can miss a lower one. The values in HSE06-D3(BJ), rev-vdW-DF2 and RPBE are such single points on r²SCAN+rVV10's structures, and not those methods' own minima or saddles. RPBE has no dispersion term, so can put a state that dispersion binds, as it does a large adsorbed molecule, far too high. Short launches in RPBE start each run, seed its spins, and print the charges of r²SCAN+rVV10's orbitals, which they then hold still. Their energies and forces, of which VASP can warn, aren't used.", "search": "Paths were searched with the potential PET-MAD (PET-MAD-S 1.6, learned from r²SCAN without spin), with D3(BJ) added. From 22 choices of reacting atoms it relaxed 224 poses with the bonds half made, tried to climb from 34 of them to saddles, and drove the bonds from 20 other starts, and found 41 paths, repeats included. The choices were of these sorts: at an OH bonded to one Ga, with that group's own hydrogen; at an OH bonded to one Ga, with the proton of a neighbour, an OH bonded to one Ga; at an OH bonded to one Ga, with the proton of a neighbour, an OH bonded to two Ga. A second learned potential made 192 further searches for saddles and relaxed 200 poses of the adsorbed gas. The path that is given began as the second potential's proposal. 9 of the lowest paths were then tried in DFT. The record gives one that runs downhill from the gas if there is one, and otherwise the lowest, preferring those without side reactions. Each saddle has a negative curvature in DFT, and was followed down on both sides. A lower path, or another reaction altogether, may exist. Any barrier between the gas and the path's start wasn't searched for in DFT.", "zero_point_terms": "They are harmonic, from the vibrations of 17 atoms at and around the reacting bonds, with all the others held. Each is for r²SCAN+rVV10's own states, and needn't suit a method whose value is between others. None is given for a value whose free molecule isn't wholly among those atoms. DFT's are from central differences of 0.03 Å, which soften the turning of an X–H, so that a free H₂'s or HF's reads up to about 200i cm⁻¹. "}, "known_errors": ["This sort of step missed our check against measurements. Against 4 measured apparent activation energies, of silanes with silica's OH and of water with Al–CH₃, with zero-point terms added, r²SCAN+rVV10 was off by 0.27 eV on average (31% of their mean size), and too low in 2. On the same structures the error was 0.26 eV (30%) in HSE06-D3(BJ), 0.28 eV (33%) in rev-vdW-DF2, 0.48 eV (56%) in RPBE. Of 5 differences over 0.3 eV between those cases, r²SCAN+rVV10 had the right sign in 3, and was off by 0.45 eV (55%) on average. One reference was measured in supercritical CO₂, and one is our slope through two measured rates. No barrier of a metal precursor, or on a nitride, was checked. As a rough test of energies, one molecule's ligand exchanges in r²SCAN+rVV10 released this share of a whole cycle's measured heat, which includes the film's condensation: 72% for Al₂O₃. These checks, and any counts of repeated searches, are from calculations in our DFT code, another code. On our DFT code's structures for 81 cases, VASP's barriers and energies differed from that code's by a mean 0.016 eV in r²SCAN+rVV10 (1.4% of their mean size), by 0.009 eV or less in HSE06-D3(BJ) and RPBE (under 1%), and by 0.031 eV in rev-vdW-DF2 (3%). In the 38 quickest of 64 cases that were repeated whole, r²SCAN+rVV10's values differed by a median 0.013 eV (1%). But three of those searches ended with another path or site, and had values up to fourfold, or 1.5 eV, apart.", "In 97 random steps of this kind, searched with one potential, a second search with twice the tries found a path more than 0.1 eV lower, or one with no barrier, in 16, where barriers averaged 0.9 eV. Three slower ones hadn't ended, and neither search can find a mechanism that wasn't among its routes.", "In our DFT code, a finer k-mesh moved barriers and reaction energies by under 0.01 eV on average (under 1%), and by 0.17 eV at most.", "Energies are electronic ones, extrapolated to no smearing, with no zero-point, thermal or entropy terms and no spin–orbit coupling. They hold for this slab and coverage, and the slab's size wasn't varied for this case."], "doubts": ["Some of these results are doubtful; see the notes after them."], "reacting_bonds": {"site_and_mechanism": "at an OH bonded to one Ga, with the proton of a neighbour, an OH bonded to one Ga", "bonds_to_form": ["H164–N189", "Si169–O160"], "bonds_to_break": ["O158–H164"], "bonds_free_to_break_or_stay": ["Si169–N189"]}, "outcome": "One saddle was found on the path. The path's largest rise is from the adsorbed complex to the products apart.", "values": [{"quantity": "barrier", "definition": "The energy of the saddle less that of the adsorbed complex. The path itself starts 0.63 eV above the latter, and no barrier between those two was calculated.", "eV": {"r²SCAN+rVV10": 0.74, "HSE06-D3(BJ)": 0.82, "rev-vdW-DF2": 0.68, "RPBE": 0.8}}, {"quantity": "saddle's energy from the gas", "definition": "The energy of the saddle less that of the reactants apart. It's negative where the saddle lies below the gas's level.", "eV": {"r²SCAN+rVV10": -0.45, "HSE06-D3(BJ)": -0.34, "rev-vdW-DF2": -0.34, "RPBE": 1.32}, "agreement": "The slab's 3 methods with dispersion agree on the sign, and span 0.11 eV, or 24% of r²SCAN+rVV10's value. RPBE, without dispersion, has the opposite sign to r²SCAN+rVV10."}, {"quantity": "reverse barrier", "definition": "The energy of the saddle less that of the path's end.", "eV": {"r²SCAN+rVV10": 0.31, "HSE06-D3(BJ)": 0.29, "rev-vdW-DF2": 0.3, "RPBE": 0.35}}, {"quantity": "largest rise", "definition": "Each method's own largest rise from one state to a later one, between the reactants and the products, among the states that it calculated. In r²SCAN+rVV10 it's from the adsorbed complex to the products apart.", "eV": {"r²SCAN+rVV10": 1.37, "HSE06-D3(BJ)": 1.38, "rev-vdW-DF2": 1.19, "RPBE": 1.32}, "agreement": "The slab's 3 methods with dispersion span 0.19 eV, or 14% of r²SCAN+rVV10's value."}, {"quantity": "adsorption energy", "definition": "The energy of the adsorbed complex less that of the reactants apart. It's negative where the gas binds, before it reacts. Only places near the reacting sites were searched.", "eV": {"r²SCAN+rVV10": -1.19, "HSE06-D3(BJ)": -1.16, "rev-vdW-DF2": -1.02, "RPBE": 0.52}, "agreement": "The slab's 3 methods with dispersion agree on the sign, and span 0.17 eV, or 14% of r²SCAN+rVV10's value. RPBE, without dispersion, has the opposite sign to r²SCAN+rVV10."}, {"quantity": "reaction energy", "definition": "The energy of the products apart less that of the reactants apart. It's negative where the step releases energy. The surface after was relaxed from this path's end, and may not be in its lowest form.", "eV": {"r²SCAN+rVV10": 0.19, "HSE06-D3(BJ)": 0.22, "rev-vdW-DF2": 0.18, "RPBE": 0.64}, "agreement": "The slab's 3 methods with dispersion agree on the sign, and span 0.04 eV, or 21% of r²SCAN+rVV10's value. RPBE, without dispersion, has the same sign as r²SCAN+rVV10."}, {"quantity": "reaction energy to the lowest product found", "definition": "The same equation's energy, to the lowest product of a separate search over sites and conformers, which a learned potential proposed and DFT relaxed. No path to that product was calculated. This case's series take this value. Its route or site, before it relaxed: at an OH bonded to one Ga, with the proton of a neighbour, an OH bonded to two Ga. In it O139 is bonded to H161, Ga144 and Ga119; O155 is bonded to Si169 and Ga127; H161 is bonded to O139; Si169 is bonded to H171, H170, O155 and N174.", "eV": {"r²SCAN+rVV10": -1.19, "HSE06-D3(BJ)": -1.17, "rev-vdW-DF2": -1.0, "RPBE": -0.29}, "agreement": "The slab's 3 methods with dispersion agree on the sign, and span 0.19 eV, or 16% of r²SCAN+rVV10's value. RPBE, without dispersion, has the same sign as r²SCAN+rVV10."}, {"quantity": "reaction energy before anything leaves", "definition": "The energy of the path's end less that of the reactants apart.", "eV": {"r²SCAN+rVV10": -0.75, "HSE06-D3(BJ)": -0.64, "rev-vdW-DF2": -0.64, "RPBE": 0.98}, "agreement": "The slab's 3 methods with dispersion agree on the sign, and span 0.11 eV, or 15% of r²SCAN+rVV10's value. RPBE, without dispersion, has the opposite sign to r²SCAN+rVV10."}, {"quantity": "desorption energy of what leaves", "definition": "The energy of the products apart less that of the path's end. It includes the surface's relaxation afterwards, and no barrier to it was searched for.", "eV": {"r²SCAN+rVV10": 0.94, "HSE06-D3(BJ)": 0.86, "rev-vdW-DF2": 0.81, "RPBE": -0.33}, "agreement": "The slab's 3 methods with dispersion agree on the sign, and span 0.13 eV, or 14% of r²SCAN+rVV10's value. RPBE, without dispersion, has the opposite sign to r²SCAN+rVV10."}], "rate_constants": {"about": "log₁₀ of rates in s⁻¹ over one saddle at one site, by harmonic transition-state theory. Each takes its method's energies, and r²SCAN+rVV10's quantum vibrations of the atoms that the zero-point terms cover, with those under 50 cm⁻¹ raised to that. The spread is that of the methods with dispersion. It isn't the whole error, since tunnelling, other paths, anharmonic motion and the other atoms' entropy are left out. None is given where a barrier is too low for the theory, or from a molecule that the method binds by under 3kT. They haven't been checked against measurements, and aren't rates of growth or etching.", "tables": [{"of": "From the adsorbed complex over the saddle. The molecule can desorb instead, so this doesn't rank gases by how readily they react. The products lie above this saddle, so the whole step can be far slower.", "rates": [{"log10_per_second": {"r²SCAN+rVV10": 2.4, "HSE06-D3(BJ)": 1.3, "rev-vdW-DF2": 3.2, "RPBE": null}, "spread_in_decades": 1.9}, {"celsius": 200, "log10_per_second": {"r²SCAN+rVV10": 4.3, "HSE06-D3(BJ)": 3.5, "rev-vdW-DF2": 5.0, "RPBE": null}, "spread_in_decades": 1.5}, {"celsius": 300, "log10_per_second": {"r²SCAN+rVV10": 5.6, "HSE06-D3(BJ)": 4.9, "rev-vdW-DF2": 6.1, "RPBE": null}, "spread_in_decades": 1.2}, {"celsius": 400, "log10_per_second": {"r²SCAN+rVV10": 6.5, "HSE06-D3(BJ)": 5.9, "rev-vdW-DF2": 6.9, "RPBE": null}, "spread_in_decades": 1.0}]}, {"of": "Backwards from the path's end over the saddle. The molecule can desorb instead, so this doesn't rank gases by how readily they react. ", "rates": [{"log10_per_second": {"RPBE": null}, "spread_in_decades": 0.2}, {"celsius": 200, "log10_per_second": {"r²SCAN+rVV10": 11.7, "HSE06-D3(BJ)": 11.9, "rev-vdW-DF2": 11.8, "RPBE": null}, "spread_in_decades": 0.2}, {"celsius": 300, "log10_per_second": {"r²SCAN+rVV10": 12.1, "HSE06-D3(BJ)": null, "rev-vdW-DF2": 12.1, "RPBE": null}}]}]}, "notes": ["HSE06-D3(BJ)'s exact exchange is on VASP's coarser grid (PRECFOCK = Fast). "], "states": {"about": "All of these are r²SCAN+rVV10's, unless a key names another method. An atom's number is its place in the cell, and a bonded neighbour is any atom within about 1.3 times the sum of the covalent radii, which at a saddle can be a mere contact. Energies count from the surface before the step, with any arriving gas far away. An imaginary wavenumber is from DFT's curvature along a direction that the optimiser's model gave, so its size is roughly a lower limit. Stiff vibrations are the harmonic ones above 1300 cm⁻¹, of the atoms around the reacting bonds alone. A slab's gap and edges are those of the whole thin slab at its k-points, surface states and underside included, so they aren't the material's own. Where a molecule has no bound empty level, its LUMO is a state of its box. The dipole is the whole cell's, and is positive where its positive end is on top. Bader's charges are from VASP's smooth valence density, in basins that critic2 found, and in tests lay up to 0.23 e from those of our DFT code (about 6% of Si's, and 10% of H's). ", "in_order": [{"state": "the surface before the step", "is": "a minimum", "lengths_Å": {"O158–H164": 0.98}, "stiff_vibrations_per_cm": [3557, 3733], "bonded_neighbours_Å": {"O158": "H164 0.98, Ga142 1.81", "O160": "H165 0.97, Ga144 1.80", "H164": "O158 0.98"}, "bader_charges_e": {"O158": -1.3, "O160": -1.29, "H164": 0.67}, "gap_eV": {"r²SCAN+rVV10": 3.4, "HSE06-D3(BJ)": 4.62}, "band_edges_from_the_vacuum_eV": {"r²SCAN+rVV10": {"highest_filled": -6.92, "lowest_empty": -3.52}, "HSE06-D3(BJ)": {"highest_filled": -7.79, "lowest_empty": -3.17}}, "dipole_e_Å": -0.05}, {"state": "the arriving gas", "is": "a molecule of SiC₈H₂₂N₂", "lengths_Å": {"Si169–N189": 1.71}, "bonded_neighbours_Å": {"Si169": "H170 1.49, H171 1.49, N174 1.71, N189 1.71", "N189": "C188 1.46, C190 1.46, Si169 1.71"}, "bader_charges_e": {"Si169": 2.86, "N189": -1.55}, "homo_lumo_gap_eV": {"r²SCAN+rVV10": 4.8, "HSE06-D3(BJ)": 5.16}}, {"state": "the adsorbed complex", "is": "a minimum off the path, the lowest that was found with the gas whole, which may lie at another site", "energy_eV": -1.19, "lengths_Å": {"Si169–N189": 1.74, "H170–Ga125": 2.38, "N189–H167": 1.87}, "bonded_neighbours_Å": {"Ga125": "O105 1.88, O132 1.89, O153 1.90, O137 1.94, O113 2.09", "H167": "O153 0.99", "Si169": "H171 1.48, H170 1.49, N174 1.71, N189 1.74", "H170": "Si169 1.49", "N189": "C188 1.47, C190 1.48, Si169 1.74"}, "bader_charges_e": {"Ga125": 1.95, "H167": 0.65, "Si169": 2.86, "H170": -0.67, "N189": -1.52, "sum over the atoms from the gas": 0.08}, "gap_eV": {"r²SCAN+rVV10": 2.31, "HSE06-D3(BJ)": 3.3}, "dipole_e_Å": 0.38}, {"state": "the path's start", "is": "a minimum", "energy_eV": -0.56, "lengths_Å": {"H164–N189": 1.73, "Si169–O160": 1.88, "O158–H164": 1.01, "Si169–N189": 1.79}}, {"state": "the saddle", "is": "a saddle", "energy_eV": -0.45, "lengths_Å": {"H164–N189": 1.21, "Si169–O160": 1.82, "O158–H164": 1.3, "Si169–N189": 1.88}, "angles_deg": {"O158–H164–N189": 170, "Si169–N189–H164": 105, "N189–Si169–O160": 102}, "imaginary_wavenumber_per_cm": 275, "bonded_neighbours_Å": {"O158": "Ga142 1.78", "O160": "H165 0.97, Si169 1.82, Ga144 1.87", "H164": "N189 1.21", "Si169": "H171 1.51, H170 1.54, N174 1.73, N189 1.88, O160 1.82", "N189": "H164 1.21, C188 1.48, C190 1.49, Si169 1.88"}, "bader_charges_e": {"O158": -1.27, "O160": -1.43, "H164": 0.57, "Si169": 2.95, "N189": -1.4}, "gap_eV": {"r²SCAN+rVV10": 1.75, "HSE06-D3(BJ)": 2.73}, "dipole_e_Å": 0.2}, {"state": "the path's end", "is": "a minimum", "energy_eV": -0.75, "lengths_Å": {"H164–N189": 1.05, "Si169–O160": 1.83, "O158–H164": 1.69, "Si169–N189": 1.93}, "bonded_neighbours_Å": {"O158": "H152 0.99, Ga142 1.83", "O160": "H165 0.98, Si169 1.83, Ga144 1.88", "H164": "N189 1.05", "Si169": "H171 1.50, H170 1.52, N174 1.74, N189 1.93, O160 1.83", "N189": "H164 1.05, C190 1.49, C188 1.49, Si169 1.93"}, "bader_charges_e": {"O158": -1.32, "O160": -1.42, "H164": 0.55, "Si169": 2.93, "N189": -1.37}, "gap_eV": {"r²SCAN+rVV10": 2.17, "HSE06-D3(BJ)": 3.16}, "dipole_e_Å": 0.6, "other_bonds_since_the_reactants": "H152–O158 formed, and O140–H152 parted"}, {"state": "the surface after the step", "is": "a minimum", "lengths_Å": {"Si169–O160": 1.73}, "stiff_vibrations_per_cm": [2264, 2298, 3207], "bonded_neighbours_Å": {"O158": "H152 0.98, Ga142 1.82", "O160": "H165 0.99, Si169 1.73, Ga144 1.91", "Si169": "H171 1.47, H170 1.47, N174 1.70, O160 1.73"}, "bader_charges_e": {"O158": -1.31, "O160": -1.47, "Si169": 2.87}, "gap_eV": {"r²SCAN+rVV10": 2.4, "HSE06-D3(BJ)": 3.4}, "band_edges_from_the_vacuum_eV": {"r²SCAN+rVV10": {"highest_filled": -5.51, "lowest_empty": -3.11}, "HSE06-D3(BJ)": {"highest_filled": -6.17, "lowest_empty": -2.76}}, "dipole_e_Å": 0.26, "other_bonds_since_the_reactants": "H152–O158 formed, and O140–H152 parted"}, {"state": "the leaving gas", "is": "a molecule of C₄H₁₁N", "lengths_Å": {"H164–N189": 1.02}, "bonded_neighbours_Å": {"H164": "N189 1.02", "N189": "H164 1.02, C190 1.46, C188 1.46"}, "bader_charges_e": {"H164": 0.38, "N189": -1.12}, "homo_lumo_gap_eV": {"r²SCAN+rVV10": 5.12, "HSE06-D3(BJ)": 5.57}}]}, "structures": {"about": "Positions in Å of the reacting groups and the atoms that hold them, with the vacuum along +z. The slab is periodic in its plane, so two bonded atoms may be printed a cell apart. The minima and saddles are r²SCAN+rVV10's.", "the path's start": "Ga142 7.12 12.91 15.88; Ga144 4.38 10.76 15.80; H152 8.03 10.33 16.47; O158 7.54 11.87 17.29; O160 4.43 11.91 17.26; H164 6.87 11.69 18.03; H165 4.09 12.81 17.11; Si169 4.38 11.13 18.97; H170 4.42 9.86 18.09; H171 4.19 12.55 19.45; C172 1.64 8.68 18.90; C173 2.72 9.06 19.91; N174 3.09 10.47 19.94; C175 2.43 11.24 20.98; C176 0.91 11.32 20.87; H177 0.74 9.29 19.01; H178 2.00 8.81 17.88; H179 1.35 7.62 19.02; H180 2.40 8.77 20.92; H181 3.61 8.45 19.70; H182 2.68 10.82 21.97; H183 2.84 12.25 20.96; H184 0.44 10.34 20.97; H185 0.61 11.74 19.90; H186 0.51 11.96 21.66; C187 6.64 8.78 20.51; C188 6.79 9.70 19.31; N189 6.12 11.00 19.42; C190 6.56 11.78 20.59; C191 8.04 12.14 20.57; H192 5.59 8.65 20.78; H193 7.16 9.16 21.39; H194 7.06 7.79 20.29; H195 7.86 9.86 19.10; H196 6.38 9.20 18.42; H197 5.97 12.70 20.60; H198 6.33 11.25 21.52; H199 8.69 11.25 20.59; H200 8.30 12.71 19.68; H201 8.29 12.74 21.45", "the path's end": "Ga142 7.16 12.91 15.85; Ga144 4.37 10.76 15.74; H152 7.67 10.96 16.90; O158 7.38 11.82 17.30; O160 4.29 11.92 17.22; H164 6.29 11.44 18.53; H165 3.95 12.81 16.97; Si169 3.92 11.22 18.86; H170 4.06 9.90 18.12; H171 3.71 12.63 19.34; C172 1.34 8.73 18.92; C173 2.43 9.09 19.93; N174 2.80 10.51 19.98; C175 2.15 11.27 21.04; C176 0.63 11.37 20.92; H177 0.44 9.34 19.04; H178 1.70 8.89 17.90; H179 1.06 7.68 19.01; H180 2.11 8.79 20.94; H181 3.31 8.48 19.71; H182 2.40 10.83 22.02; H183 2.57 12.28 21.03; H184 0.15 10.39 21.02; H185 0.34 11.80 19.96; H186 0.24 12.01 21.72; C187 5.90 9.25 21.06; C188 6.30 9.77 19.69; N189 5.78 11.14 19.40; C190 6.14 12.15 20.44; C191 7.64 12.25 20.70; H192 4.83 9.33 21.22; H193 6.41 9.78 21.86; H194 6.18 8.19 21.13; H195 7.38 9.78 19.57; H196 5.90 9.12 18.90; H197 5.76 13.11 20.08; H198 5.59 11.91 21.35; H199 8.05 11.34 21.13; H200 8.17 12.46 19.77; H201 7.83 13.06 21.39"}, "notes_on_the_results": {"doubts": ["The path's start lies 0.63 eV above the adsorbed complex. No path up to it was converged, so a higher saddle may lie there. Or a much easier way may start from that complex.", "By the path's end, O140–H152 parted too. The equation doesn't show that, and the energies include it.", "This path's product lies 1.4 eV above the lowest that was found in r²SCAN+rVV10, so the rise to it is this path's alone, and the step's may be far lower."]}, "run_times": ["search for the step's paths with the learned potential PET-MAD and D3(BJ) (201 atoms): 8,546 s on 16 vCPUs (AMD EPYC).", "first guesses at the step's saddles with the learned potential PET-MAD and D3(BJ) (201 atoms): 1,020 s on 16 vCPUs (AMD EPYC).", "searches for saddles and their ends with a learned potential, and not DFT, 3 runs (201 atoms): 45 to 518 s each on one shared H100.", "turning groups about their bonds, with no energies: 4 s on 4 vCPUs (AMD EPYC).", "relaxations with a learned potential, and not DFT, 2 runs (185 to 201 atoms): 42 to 44 s each on one shared H100.", "checks of the proposed structures with the learned potential PET-MAD and D3(BJ), 2 runs (201 atoms): 116 to 1,161 s each on 8 vCPUs (AMD EPYC, Intel Xeon).", "r²SCAN+rVV10 relaxation in VASP, with the learned potential PET-MAD choosing the steps, 11 runs (168 to 201 atoms): 936 to 4,968 s each on 32 vCPUs (AMD EPYC, Intel Xeon).", "r²SCAN+rVV10 single point in VASP, after a rough start in RPBE, 14 runs (168 to 201 atoms): 730 to 1,601 s each on 32 vCPUs (AMD EPYC, Intel Xeon).", "r²SCAN+rVV10 relaxation of a molecule in VASP, with the learned potential PET-MAD choosing the steps, 4 runs (16 to 33 atoms): 214 to 4,027 s each on 8 vCPUs (AMD EPYC, Intel Xeon).", "r²SCAN+rVV10 single point of a molecule in VASP, after a rough start in RPBE, 3 runs (16 to 33 atoms): 181 to 244 s each on 8 vCPUs (AMD EPYC, Intel Xeon).", "r²SCAN+rVV10 search for saddles and their ends in VASP, with the learned potential PET-MAD choosing the steps, 3 runs (201 atoms): 12,672 to 45,275 s each on 32 vCPUs (AMD EPYC).", "search for the lowest product with the learned potential PET-MAD and D3(BJ) (201 atoms): 686 s on 16 vCPUs (Intel Xeon).", "relaxations with the learned potential PET-MAD and D3(BJ) (185 atoms): 258 s on 16 vCPUs (AMD EPYC).", "rev-vdW-DF2 single point in VASP, after a rough start in RPBE, 6 runs (168 to 201 atoms): 797 to 1,235 s each on 16 vCPUs (AMD EPYC, Intel Xeon).", "RPBE single point in VASP, after a rough start in RPBE, 6 runs (168 to 201 atoms): 534 to 884 s each on 16 vCPUs (AMD EPYC, Intel Xeon).", "HSE06-D3(BJ) single point in VASP, after a rough start in RPBE, 6 runs (168 to 201 atoms): 1,783 to 3,274 s each on 32 vCPUs (AMD EPYC, Intel Xeon).", "rev-vdW-DF2 single point of a molecule in VASP, after a rough start in RPBE, 2 runs (16 to 33 atoms): 57 to 1,182 s each on 8 vCPUs (AMD EPYC, Intel Xeon).", "RPBE single point of a molecule in VASP, after a rough start in RPBE, 2 runs (16 to 33 atoms): 37 to 104 s each on 8 vCPUs (AMD EPYC, Intel Xeon).", "HSE06-D3(BJ) single point of a molecule in VASP, after a rough start in RPBE, 2 runs (16 to 33 atoms): 63 to 147 s each on 8 vCPUs (AMD EPYC).", "r²SCAN+rVV10 force constants by finite differences in VASP, 5 runs (168 to 201 atoms): 11,826 to 37,628 s each on 32 vCPUs (AMD EPYC, Intel Xeon).", "r²SCAN+rVV10 force constants by finite differences in VASP, 2 runs (16 to 33 atoms): 2,148 to 7,094 s each on 8 vCPUs (AMD EPYC, Intel Xeon)."]}